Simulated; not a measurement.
{"title": "A matched pair for the selective deposition of HfO₂: Hf(NEtMe)₄, with SiMe₂(NMe₂)₂ as the inhibitor, on W(110) and on SiO₂", "precursor": "Hf(NEtMe)₄ [tetrakis(ethylmethylamido)hafnium]", "inhibitor": "SiMe₂(NMe₂)₂ [bis(dimethylamino)dimethylsilane]", "co-reactant": "H₂O [water]", "series": ["Selective deposition: each precursor, after SiMe₂(NMe₂)₂ [bis(dimethylamino)dimethylsilane], on two surfaces. The first is bare W(110), and the second is amorphous SiO₂ with 4.1 OH per nm²", "Selective deposition: Hf(NEtMe)₄ [tetrakis(ethylmethylamido)hafnium], after each inhibitor, on two surfaces. The first is bare W(110), and the second is amorphous SiO₂ with 4.1 OH per nm²"], "method": "Plane-wave PAW DFT, on periodic slabs. Learned potentials quenched any glass and proposed the poses and paths, and r²SCAN+rVV10 refined the lowest, so it gives the structures, bond lengths and charges. The other functionals' energies are single points on those structures, with hybrids only where the slab has a gap. A lower pose or path may exist, and only a few sorts of first reaction were searched. On a layer those were up to three sorts at what is left of the surface, and one attack on the inhibitor.", "known_errors": "Such calculations failed our test of whether they predict a measured selectivity. A kinetic rule, which we fixed beforehand, turned their energies into a call of growth on one surface, on the other, or with no selectivity. It was right for 22 of 50 published cases (44%), where always saying “no selectivity” is right for 25. Of the 25 selective cases it got 6 and had 3 backwards, and it called 9 of the other 25 selective. Where all the functionals agreed it was right for 19 of 38. On 24 further cases it got 11, as does that same guess. This tests the slabs, the energies and that rule together, and says nothing of any one energy's accuracy. The simpler comparisons of rates that are given here weren't tested themselves, and neither they nor the methods' agreement should be read as a forecast of whether or where a film grows. Each surface is one small, ideal patch, which is taken to stay as it is. A rate is that of the most reactive site that was found, however scarce, so a face with few such sites can seem as reactive as one with many. Steps, grain boundaries, dirt, later reactions, the precursor's decomposition in the gas and the growth of nuclei are left out, so a ratio of first steps' rates isn't a film's selectivity. This method's transition states missed our check against measurements: r²SCAN+rVV10 put 18 of 19, mostly of small molecules on silicon and metals, lower against the gas than experiments do, and was off by 0.38 eV on average (76% of their mean size, or 3.7 decades in a rate at 250 °C), and rev-vdW-DF2 by 0.30 eV (59%). A second check judged r²SCAN+rVV10's mean errors by pass marks that we fixed beforehand. Its measurements are mostly of small molecules, and its desorptions mostly of weakly bound ones, near 200 K. The 55 free-energy barriers to desorption from metals were 22% off, mostly too high, which passes, but is no better than guessing one value for all (rev-vdW-DF2 was 30% off, mostly too low, and misses). Without Au and Ag r²SCAN+rVV10's error is 32%, which would miss. The 31 on bare oxides and graphite were 18% off, which passes (rev-vdW-DF2 was 29% off, and misses). The 20 prefactors of desorption were 1.5 decades off, mostly too high, which only just passes, but is no better than guessing one value for all. The 16 free-energy barriers to a first reaction on metals were 26% off, mostly too low, which misses (rev-vdW-DF2 was 26% off, mostly too low, and misses). The 14 free-energy barriers to a layer's decomposition on metals were 51% off, mostly too high, which misses, and is no better than guessing one value for all (rev-vdW-DF2 was 50% off, and misses). The worst was four times too high, in a perfect layer that left its fragments no free site, and 3 more layers gave no value. The 10 chances that a precursor reacts at a collision were 4.2 decades off, too high in 8, which misses, and is no better than guessing one value for all (rev-vdW-DF2 was 4.0 decades off, too high in 8, and misses). About half of those references are our estimates from the dose that saturates a face, whereas the calculation is for its best site. The 12 chances that H₂ or CH₄ reacts at a collision with a metal were 1.6 decades off, too high in 12, which passes (rev-vdW-DF2 was 1.0 decades off, too high in 10, and passes). The 43 full layers' densities were 27% off, which misses. On metals the outcome was right for 42 of 43 molecules that react on heating, and 18 of 27 that leave whole, which misses. Another 5 of its slowest cases hadn't ended. No rate was checked for a precursor of Mo, Ru or Hf, on a native oxide, or for any precursor on a layer. The SiO₂ slab isn't in its lowest form. The values here count from the slab as it was prepared, unless they say otherwise.", "definitions": "Energies are electronic ones, in eV, with no zero-point term. A binding energy, a top and a reaction energy count from the surface and the molecule apart, and are negative where they lie lower. A reaction's top is its highest saddle, or what stands in for one, and its products may lie higher still. Its barrier is that top above the whole molecule's bound state, as it's given. No barrier was searched between that state and the gas or a path's start, so the desorption barrier is taken as the binding's size. A reaction's values are those of the site where its path was followed, and its product may lie lower at another. A table of the fastest reaction's rates takes each method's own fastest at each temperature. But on a layer each reaction's way in from the gas was followed too, and gives the top where it's the harder step. A layer's loss counts from the intact layer, with any co-reactant apart. It's that of one of the better-held molecules, so a weaker one may go sooner, and the last ones later. A method that has no value for it is given r²SCAN+rVV10's in the fates. Those and the uptakes are a freshly dosed layer's, before any co-reactant. A star marks what is bound to the surface, and ·H a molecule or ligand that has taken up a hydrogen.", "rates": {"about": "Rates are by transition-state theory, from each named method's energies on r²SCAN+rVV10's structures, with a value for each temperature. The spread is the range of the methods' logarithms. rev-vdW-DF2 and optB88-vdW are close kin, so their agreement shows little. Gases are ideal, with their translation, rigid rotation, symmetry number and spin. Calculated vibrations are r²SCAN+rVV10's harmonic ones, of the whole molecule and of the surface's light atoms that it engages. A small imaginary one counts as real, and any under 50 cm⁻¹ is raised to that. Estimated vibrations come from a rule of ours, which turns a gas's rigid motions into soft vibrations and is fitted to calculated ones, so their prefactors are only typical ones. On 919 calculated states, most of them outside that fit, it misses the free energy's thermal part by 12% on average (about 13-fold in a rate at 280 °C), and by far more with bulky ligands, so it's shifted to match a like calculated state where there is one. For a bulky precursor that is bonded or reacting on an insulator's layer, that shift instead comes from fits of ours to how tightly its structure is held, made on about 4,000 calculated states. With each face left out in turn, they miss those states' thermal part by 5% on average (about threefold in a rate at 250 °C). They're less sure in the most crowded states, and at a top that is no saddle. On a conductor's layer the same fits are used, and are less sure, since they were made on insulators. They're corrected there by half of their mean miss on the clean face, for that precursor or else for others. Every site is taken to cover 0.2 nm², to match the calculated one, to ignore its neighbours and to trap each molecule that strikes it while it's empty. Desorption follows from that by detailed balance. “At once” marks a constant over kT/h, about 10¹³ s⁻¹, where this theory fails and no spread is given. A reaction's rate is how fast an unreacted site is converted for good, if that were its only reaction. A product can fall back until its by-product leaves, or until a further step uses it up, which is assumed to take a second. Only the time that a site spends unreacted is counted, so a rate can exceed that step's. A reaction with no barrier, whose product lies below the bound molecule, is taken straight from the gas, with no wait as that molecule, so its rate is an upper limit. A layer's group that leaves as a molecule counts as lost only once it's in the gas. An H atom that splits off an arriving molecule on a metal is assumed not to return. The rate includes the wait for a molecule, so it can't exceed the collisions, and methods that all reach that limit may still differ on the barrier. Tunnelling, other conformers and a weakly bound molecule's free gliding are left out, so the spread isn't the whole error. These are single steps on an ideal face, and not rates of growth.", "celsius": [150, 250, 350], "pressures_Pa": {"precursor": 10, "inhibitor": 100, "co-reactant": 100}}, "surfaces": {"W(110)": {"is": "bare W(110)", "work_function_eV": {"r²SCAN+rVV10": 4.99}}, "SiO₂": {"is": "amorphous SiO₂ with 4.1 OH per nm²", "note": "This is one patch of 1.5 nm² of one glass, whose sites differ from each other and from other patches'. It has strained small rings, and hollows about 5 Å deep.", "slab's_band_edges_from_the_vacuum_eV": {"r²SCAN+rVV10": {"highest_filled": -8.15, "lowest_empty": -1.93}, "HSE06-D3(BJ)": {"highest_filled": -9.09, "lowest_empty": -1.75}}}}, "precursor_on_the_clean_surfaces": {"W(110)": {"doubts": ["Some of these results are doubtful; see the notes after them."], "whole_molecule": {"held_by": "3 bonds between its Hf and the face's W and 3 bonds between its N and the face's W", "shortest_distances_Å": {"its Hf to the face's W": 3.0, "its N to the face's W": 2.31}, "its_most_stretched_bond": "Hf–N, by 7%", "bader_charge_of_the_bound_molecule_e": -0.41, "binding_energy_eV": {"r²SCAN+rVV10": -3.84, "rev-vdW-DF2": -3.23, "optB88-vdW": -3.2, "spread": "0.64 eV (17%)"}, "vibrations": "calculated", "desorption": {"log10_prefactor_per_second_at_250_C": 23.9, "log10_rate_constant_per_second": {"r²SCAN+rVV10": [-21.7, -12.9, -7.0], "rev-vdW-DF2": [-14.5, -7.1, -2.2], "optB88-vdW": [-14.1, -6.8, -1.9], "spread": [7.6, 6.1, 5.1]}}}, "fastest_reaction_by_r²SCAN+rVV10_at_250_C": {"equation": "Hf(NEtMe)₄ → C₁₂H₃₁HfN₄* + H*, by C–H scission", "doubts": ["Some of these results are doubtful; see the notes after them."], "sort": "scission of one of its C–H bonds", "lengths_at_its_top_Å": {"C–H, parting": 1.49}, "bader_charge_of_the_gas's_atoms_at_its_end_e": -1.27, "reaction_energy_eV": {"r²SCAN+rVV10": -4.76, "rev-vdW-DF2": -4.0, "optB88-vdW": -3.85, "spread": "0.91 eV (19%)"}, "vibrations": "calculated", "log10_prefactor_per_second_at_250_C": 12.9, "notes_on_the_results": {"doubts": ["On its path the molecule comes near its periodic image, so the values include that contact."]}}, "other_reactions": [{"equation": "Hf(NEtMe)₄ → Hf(NEtMe)₃* + NEtMe*", "doubts": ["Some of these results are doubtful; see the notes after them."], "r²SCAN+rVV10": {"reaction_energy_eV": -3.97}, "notes_on_the_results": {"doubts": ["At 250 °C its product mostly falls back.", "On its path the molecule comes near its periodic image, so the values include that contact.", "Its reaction energy is that of a lower form of the product, to which no way was calculated."]}}], "notes_on_the_results": {"doubts": ["The bound molecule comes within 2.4 Å of its periodic image, so its energy includes that contact."]}}, "SiO₂": {"cell": "1.45 nm², 101 atoms before the gas, 1×1 k-points and 540 eV", "whole_molecule": {"held_by": "1 bond between its N and the face's Si, 1 bond between its Hf and the face's O and 1 hydrogen bond between its N and the face's H", "shortest_distances_Å": {"its N to the face's Si": 1.88, "its Hf to the face's O": 2.26, "its N to the face's H": 1.71}, "its_most_stretched_bond": "Hf–N, by 10%", "bader_charge_of_the_bound_molecule_e": 0.15, "binding_energy_eV": {"r²SCAN+rVV10": -1.71, "rev-vdW-DF2": -1.52, "optB88-vdW": -1.96, "HSE06-D3(BJ)": -1.72, "ωB97M-V": -1.78, "spread": "0.44 eV (26%)"}, "vibrations": "calculated", "desorption": {"log10_prefactor_per_second_at_250_C": 22.7, "log10_rate_constant_per_second": {"r²SCAN+rVV10": [4.2, 7.7, 10.1], "rev-vdW-DF2": [6.4, 9.5, 11.6], "optB88-vdW": [1.2, 5.3, 8.1], "HSE06-D3(BJ)": [4.0, 7.6, 10.0], "ωB97M-V": [3.2, 7.0, 9.5], "spread": [5.2, 4.2, 3.5]}}}, "fastest_reaction_by_r²SCAN+rVV10_at_250_C": {"equation": "O–H* + Hf(NEtMe)₄ → O–Hf(NEtMe)₃* + HNEtMe, with further changes of bonds", "doubts": ["Some of these results are doubtful; see the notes after them."], "sort": "exchange of its NEtMe with the face's O–H", "reaction_energy_with_the_by_product_in_the_gas_eV": {"r²SCAN+rVV10": -2.05, "rev-vdW-DF2": -2.0, "optB88-vdW": -2.23, "HSE06-D3(BJ)": -2.17, "ωB97M-V": -2.01, "spread": "0.23 eV (11%)"}, "desorption_barrier_of_the_by_product_eV": {"r²SCAN+rVV10": 1.4, "rev-vdW-DF2": 1.27, "optB88-vdW": 1.49, "HSE06-D3(BJ)": 1.35, "ωB97M-V": 1.51, "spread": "0.24 eV (17%)"}, "vibrations": "calculated", "notes_on_the_results": {"doubts": ["No barrier was found on the path to its product, so its rate is an upper limit.", "Bonds other than its own changed too, and the energies include that."]}}}}, "inhibitor_on_the_clean_surfaces": {"W(110)": {"whole_molecule": {"held_by": "2 bonds between its N and the face's W", "shortest_distances_Å": {"its N to the face's W": 2.38}, "its_most_stretched_bond": "Si–N, by 5%", "bader_charge_of_the_bound_molecule_e": -0.11, "binding_energy_eV": {"r²SCAN+rVV10": -1.95, "rev-vdW-DF2": -1.6, "optB88-vdW": -1.61, "spread": "0.35 eV (18%)"}, "vibrations": "calculated", "desorption": {"log10_prefactor_per_second_at_250_C": 20.9, "log10_rate_constant_per_second": {"r²SCAN+rVV10": [-1.4, 2.9, 5.7], "rev-vdW-DF2": [2.7, 6.2, 8.5], "optB88-vdW": [2.5, 6.1, 8.4], "spread": [4.1, 3.3, 2.8]}}}, "fastest_reaction_by_r²SCAN+rVV10_at_250_C": {"equation": "SiMe₂(NMe₂)₂ → C₆H₁₇N₂Si* + H*, by C–H scission", "sort": "scission of one of its C–H bonds", "lengths_at_its_top_Å": {"C–H, parting": 1.41}, "bader_charge_of_the_gas's_atoms_at_its_end_e": -0.96, "vibrations": "calculated and estimated", "log10_prefactor_per_second_at_250_C": 12.4}, "other_reactions": [{"equation": "SiMe₂(NMe₂)₂ → SiMe₂(NMe₂)* + NMe₂*", "doubts": ["Some of these results are doubtful; see the notes after them."], "notes_on_the_results": {"doubts": ["On its path the molecule comes near its periodic image, so the values include that contact.", "Its reaction energy is that of a lower form of the product, to which no way was calculated."]}}]}, "SiO₂": {"cell": "1.45 nm², 101 atoms before the gas, 1×1 k-points and 540 eV", "whole_molecule": {"held_by": "2 hydrogen bonds between its N and the face's H", "shortest_distances_Å": {"its N to the face's H": 1.6}, "bader_charge_of_the_bound_molecule_e": 0.17, "binding_energy_eV": {"r²SCAN+rVV10": -1.3, "rev-vdW-DF2": -1.23, "optB88-vdW": -1.45, "HSE06-D3(BJ)": -1.28, "ωB97M-V": -1.21, "spread": "0.24 eV (18%)"}, "vibrations": "calculated", "desorption": {"log10_prefactor_per_second_at_250_C": 20.2, "log10_rate_constant_per_second": {"r²SCAN+rVV10": [5.7, 8.5, 10.3], "rev-vdW-DF2": [6.5, 9.1, 10.9], "optB88-vdW": [3.9, 7.0, 9.1], "HSE06-D3(BJ)": [5.9, 8.6, 10.4], "ωB97M-V": [6.7, 9.3, 11.0], "spread": [2.8, 2.3, 1.9]}}}, "fastest_reaction_by_r²SCAN+rVV10_at_250_C": {"equation": "O–H* + SiMe₂(NMe₂)₂ → O–SiMe₂(NMe₂)* + HNMe₂", "sort": "exchange of its NMe₂ with the face's O–H", "lengths_at_its_top_Å": {"O–H, parting": 1.95, "H–N, forming": 1.02, "Si–O, forming": 2.2}, "desorption_barrier_of_the_by_product_eV": {"r²SCAN+rVV10": 0.41, "rev-vdW-DF2": 0.37, "optB88-vdW": 0.54, "HSE06-D3(BJ)": 0.41, "ωB97M-V": 0.45, "spread": "0.17 eV (41%)"}, "vibrations": "calculated", "log10_prefactor_per_second_at_250_C": 11.3}}}, "inhibitor_layers": {"W(110)": {"form": "a layer of SiC₄H₁₂N and C₂H₆N from SiMe₂(NMe₂)₂, held by Si–W and N–W bonds (SiMe₂(NMe₂)₂ → SiC₄H₁₂N* + C₂H₆N*)", "molecules_in_the_cell": 2, "molecules_per_nm2": 1.3, "height_Å": 4.6, "bonds_to_the_face_of_its_largest_fragment": {"Si–W": {"for_each_molecule": 2.0, "mean_Å": 2.73}, "N–W": {"for_each_molecule": 1.0, "mean_Å": 2.28}}, "share_of_the_face_hidden_from_above": 0.83, "widest_opening_from_above_Å": 2.0, "widest_opening_with_one_missing_Å": 6.2, "energy_of_adding_the_first_eV": {"r²SCAN+rVV10": -3.34, "rev-vdW-DF2": -3.0, "optB88-vdW": -2.93, "spread": "0.41 eV (12%)"}, "loss_by_heat": {"equation": "C₄H₁₂NSi* → CH₃* + C₃H₉NSi*", "doubts": ["Only the scission of one of each molecule's Si–C bonds was searched. Its other bonds may part far sooner.", "Some of these results are doubtful; see the notes after them."], "reaction_energy_eV": {"r²SCAN+rVV10": 0.48, "rev-vdW-DF2": 0.46, "optB88-vdW": 0.49, "spread": "0.03 eV (6%)"}, "vibrations": "calculated and estimated", "log10_rate_of_crossing_its_top_per_molecule_per_second": {"r²SCAN+rVV10": [4.2, 5.9, 7.0], "rev-vdW-DF2": [4.4, 6.0, 7.1], "optB88-vdW": [4.0, 5.7, 6.9], "spread": [0.4, 0.3, 0.2]}, "notes_on_the_results": {"doubts": ["By r²SCAN+rVV10 at 250 °C its product mostly falls back, so its rate of crossing is an upper limit on its decomposing by this path.", "In C₄H₁₂NSi* → CH₃* + C₃H₉NSi* nothing was followed to the gas. Its products lie where the path ended, which may be far above their lowest places. So the molecule may decompose nearly as fast as it crosses that top."]}}, "loss_by_H₂O": {"equation": "C₄H₁₂NSi* + H₂O → C₄H₁₃NOSi + H*", "doubts": ["Some of these results are doubtful; see the notes after them."], "reaction_energy_with_the_by_product_in_the_gas_eV": {"r²SCAN+rVV10": 0.48, "rev-vdW-DF2": 0.45, "optB88-vdW": 0.45, "spread": "0.03 eV (6%)"}, "vibrations": "calculated", "log10_rate_per_molecule_per_second": {"r²SCAN+rVV10": [-5.7, -0.9, 2.3], "rev-vdW-DF2": [-2.1, 1.9, 2.4], "optB88-vdW": [-2.4, 1.7, 2.1], "spread": [3.6, 2.8, 0.3]}, "notes_on_the_results": {"doubts": ["Its path passes through a minimum at -1.71 eV in r²SCAN+rVV10, and its rate includes the wait there, with another state's vibrations standing in for that minimum's.", "The layer is crowded, in that its weakest molecule gains 0.4 eV less than a lone one in r²SCAN+rVV10. Any one molecule's loss can relieve that, so a fast loss may only thin the layer."]}}}, "SiO₂": {"form": "a layer of SiC₄H₁₂N from SiMe₂(NMe₂)₂, held by Si–O bonds, in place of some of the face's H (SiMe₂(NMe₂)₂ + H* → SiC₄H₁₂N* + C₂H₇N)", "molecules_in_the_cell": 3, "molecules_per_nm2": 2.1, "height_Å": 3.8, "bonds_to_the_face": {"Si–O": {"for_each_molecule": 1.0, "mean_Å": 1.68}}, "share_of_the_face_hidden_from_above": 0.74, "widest_opening_from_above_Å": 4.0, "widest_opening_with_one_missing_Å": 6.1, "face's_protons_left_in_the_cell": {"O–H": 3}, "energy_of_adding_the_first_eV": {"r²SCAN+rVV10": -1.47, "rev-vdW-DF2": -1.4, "optB88-vdW": -1.56, "HSE06-D3(BJ)": -1.49, "ωB97M-V": -1.41, "spread": "0.16 eV (11%)"}, "loss_by_heat": {"equation": "C₄H₁₂NOSi* + H* → C₄H₁₃NOSi", "doubts": ["Some of these results are doubtful; see the notes after them."], "reaction_energy_with_the_by_product_in_the_gas_eV": {"r²SCAN+rVV10": 2.52, "rev-vdW-DF2": 2.26, "optB88-vdW": 2.59, "HSE06-D3(BJ)": 2.54, "ωB97M-V": 2.56, "spread": "0.33 eV (13%)"}, "vibrations": "calculated", "log10_rate_per_molecule_per_second": {"r²SCAN+rVV10": [-11.2, -6.6, -3.4], "rev-vdW-DF2": [-9.2, -4.9, -2.0], "optB88-vdW": [-10.5, -5.7, -2.6], "HSE06-D3(BJ)": [-10.9, -6.3, -3.2], "ωB97M-V": [-10.9, -6.3, -3.2], "spread": [2.0, 1.7, 1.4]}, "notes_on_the_results": {"doubts": ["Another proposed path, which might be lower, came to nothing in DFT.", "A path with a saddle 0.22 eV lower was passed over, for its poorer product or its other stages.", "The layer is crowded, in that its weakest molecule gains 0.5 eV less than a lone one in r²SCAN+rVV10. Any one molecule's loss can relieve that, so a fast loss may only thin the layer."]}}, "loss_by_H₂O": {"equation": "C₄H₁₂NSi* + H₂O → C₄H₁₃NOSi + H*", "doubts": ["Some of these results are doubtful; see the notes after them."], "reaction_energy_with_the_by_product_in_the_gas_eV": {"r²SCAN+rVV10": 0.35, "rev-vdW-DF2": 0.25, "optB88-vdW": 0.52, "HSE06-D3(BJ)": 0.47, "ωB97M-V": 0.52, "spread": "0.27 eV (77%)"}, "vibrations": "calculated", "log10_rate_per_molecule_per_second": {"r²SCAN+rVV10": [-10.5, -8.3, -6.8], "rev-vdW-DF2": [-10.3, -8.2, -6.7], "optB88-vdW": [-10.3, -8.2, -6.7], "HSE06-D3(BJ)": [-11.8, -9.4, -7.7], "ωB97M-V": [-11.7, -9.3, -7.7], "spread": [1.5, 1.2, 1.0]}, "notes_on_the_results": {"doubts": ["The layer is crowded, in that its weakest molecule gains 0.5 eV less than a lone one in r²SCAN+rVV10. Any one molecule's loss can relieve that, so a fast loss may only thin the layer."]}}}}, "precursor_on_a_full_layer": {"W(110)": {"note": "These take the layer as given, though r²SCAN+rVV10 doesn't show it to stay at 150 or 250 or 350 °C.", "cell": "1.48 nm², with 138 atoms in the slab and its layer, 2×2 k-points and a cutoff of 510 eV", "whole_molecule": {"held_by": "no bond or hydrogen bond, going by distances", "shortest_distances_Å": {"its H to an inhibitor's H": 2.12}, "height_of_its_Hf_above_the_undisturbed_layer's_highest_heavy_atom_Å": 3.5, "bader_charge_of_the_bound_molecule_e": -0.01, "binding_energy_eV": {"r²SCAN+rVV10": -0.85, "rev-vdW-DF2": -0.73, "optB88-vdW": -1.07, "spread": "0.34 eV (40%)"}, "vibrations": "estimated", "desorption": {"log10_rate_constant_per_second": {"r²SCAN+rVV10": [11.7, "at once", "at once"], "rev-vdW-DF2": ["at once", "at once", "at once"], "optB88-vdW": [9.0, 11.2, 12.7]}}}, "fastest_reaction_by_r²SCAN+rVV10_at_250_C": {"equation": "Hf(NEtMe)₄ → C₁₂H₃₁HfN₄* + H*, by C–H scission", "doubts": ["Some of these results are doubtful; see the notes after them."], "sort": "scission of one of its C–H bonds", "lengths_at_its_top_Å": {"C–H, parting": 1.76}, "reaction_energy_eV": {"r²SCAN+rVV10": -0.04, "rev-vdW-DF2": 0.16, "optB88-vdW": -0.12, "spread": "0.28 eV"}, "vibrations": "estimated", "log10_prefactor_per_second_at_250_C": 13.0, "notes_on_the_results": {"doubts": ["By r²SCAN+rVV10 at 250 °C its H could return within a second, so its rate holds only if that H is carried off.", "Its saddle wasn't followed down to the reactants and the products.", "Its product has a HfC₁₂H₃₁N₄ with no bond to the face or the layer. Whether that would stay wasn't calculated."]}}}}, "precursor_on_a_layer_with_one_molecule_missing": {"W(110)": {"note": "These take the layer as given, though r²SCAN+rVV10 doesn't show it to stay at 150 or 250 or 350 °C.", "cell": "1.48 nm², with 111 atoms in the slab and its layer, 2×2 k-points and a cutoff of 510 eV", "not_searched": ["No further reaction was searched, since in the learned potential the precursor reacts freely with the face itself."], "whole_molecule": {"held_by": "bonding of its N to the face's W and bonding of its Hf to the face's W", "shortest_distances_Å": {"its N to the face's W": 2.27, "its Hf to the face's W": 3.08}, "height_of_its_Hf_above_the_undisturbed_layer's_highest_heavy_atom_Å": -0.6, "bader_charge_of_the_bound_molecule_e": -0.29, "binding_energy_eV": {"r²SCAN+rVV10": -2.28, "rev-vdW-DF2": -1.73, "optB88-vdW": -1.85, "spread": "0.55 eV (24%)"}, "vibrations": "estimated", "desorption": {"log10_prefactor_per_second_at_250_C": 24.9, "log10_rate_constant_per_second": {"r²SCAN+rVV10": [-2.0, 3.2, 6.6], "rev-vdW-DF2": [4.5, 8.4, 11.1], "optB88-vdW": [3.1, 7.3, 10.1], "spread": [6.5, 5.2, 4.5]}}}, "fastest_reaction_by_r²SCAN+rVV10_at_250_C": {"equation": "Hf(NEtMe)₄ → C₁₂H₃₁HfN₄* + H*, by C–H scission", "sort": "scission of one of its C–H bonds", "lengths_at_its_top_Å": {"C–H, parting": 1.47}, "reaction_energy_eV": {"r²SCAN+rVV10": -3.11, "rev-vdW-DF2": -2.4, "optB88-vdW": -2.42, "spread": "0.71 eV (23%)"}, "vibrations": "estimated", "log10_prefactor_per_second_at_250_C": 13.4}}}, "comparison": {"about": "These are calculated steps on ideal slabs, and no forecast of whether or where a film grows, even where the methods agree. A rule that we built on such steps called 22 of 50 published cases of selective deposition rightly (44%), where always saying “no selectivity” gets 25. What follows comes from the same states as the rates above. The precursor's uptake is how often an empty site gains it for at least a second. Where the bound molecule stays that long, every collision is assumed to count, less any that a calculated saddle before that state turns back. Otherwise it's the collisions times the chance of its likeliest reaction that leaves its central atom there. It has a range where a product can fall back or carry that atom off, or where the whole molecule, if it ignored its neighbours, would fill most sites but leaves within a second, as the further step that uses that state up takes a second or no time. Where r²SCAN+rVV10 has a by-product leave within that second, its calculated exit is the further step, and gives no range. By our own criterion the inhibitor stays where a lone molecule takes the layer's form within 100 s at 100 Pa, and then can't return to the gas within a second. A form that loses an H to a metal, or an acidic one to a bare metallic nitride's N or a metal's adsorbed O (whose hop to the metal is assumed), stays instead unless it's over 0.2 eV uphill in free energy, with that H adsorbed or gone as H₂ at 0.1 Pa, and always where we lack the H's energy. The layer is then taken to be complete, unless heat removes one of its molecules, or takes one over the top of a scission on a metal (other than a β hydrogen's), within a second, which may only thin it, and the precursor then has no rate. Nor has it where a form that wouldn't last crosses such a top, or loses one of two fragments other than H, sooner than it returns to the gas. Otherwise, where no form stays the surface is taken to be clean, though a few molecules may still break there, and where only another form does, whose layer wasn't calculated, the precursor has no rate. A layer is full by our own cut-off on what a further molecule gains, and a missing molecule's site is as it was before the inhibitor came. Further bonds, cross-links and reactions of a molecule's leftover ligands are left out, and only a few sorts of loss were searched. A form that has given off a by-product is assumed not to return, though on a hydroxylated oxide it might, by taking a neighbouring OH's proton.", "the_inhibitor's_fate": {"W(110)": {"note": "These leave out a possible way of decomposing, which wasn't searched.", "r²SCAN+rVV10": ["thins or decomposes", "thins or decomposes", "thins or decomposes"], "rev-vdW-DF2": ["thins or decomposes", "thins or decomposes", "thins or decomposes"], "optB88-vdW": ["thins or decomposes", "thins or decomposes", "thins or decomposes"]}, "SiO₂": {"r²SCAN+rVV10": ["stays", "stays", "stays"], "rev-vdW-DF2": ["stays", "stays", "stays"], "optB88-vdW": ["stays", "stays", "stays"], "HSE06-D3(BJ)": ["stays", "stays", "stays"], "ωB97M-V": ["stays", "stays", "stays"]}}, "log10_of_the_precursor's_uptake_on_W(110)_over_that_on_SiO₂": {"without the inhibitor": {"r²SCAN+rVV10": [0.0, 0.0, 0.0], "rev-vdW-DF2": [0.0, 0.0, 0.0], "optB88-vdW": [0.0, 0.0, 0.0], "spread": [0.0, 0.0, 0.0]}}, "at_250_C": {"the inhibitor": "By r²SCAN+rVV10, on W(110) the inhibitor thins or decomposes, and on SiO₂ it stays. On W(110) heat breaks up a better-held molecule of the layer in very roughly 10^-6 s (C₄H₁₂NSi* → CH₃* + C₃H₉NSi*, +0.5 eV), though its fragments may rejoin. What that leaves can differ from the calculated gap. On W(110) H₂O removes a better-held molecule of the layer in about 10^1 s (C₄H₁₂NSi* + H₂O → C₄H₁₃NOSi + H*, +0.5 eV), which may only thin it, as it's crowded. What that leaves can differ from the calculated gap. On SiO₂ one more molecule would still lower the free energy, by up to 0.5 eV, so a real layer may be denser, and may block better. On SiO₂ each of its molecules keeps a reactive group on its Si, whose further reactions are left out.", "without the inhibitor": "By r²SCAN+rVV10, on W(110) the precursor binds by 3.8 eV and stays, and is assumed to be taken up at every collision, which is an upper limit, as any barrier on its way in is left out. On SiO₂ the precursor is taken up by reacting (O–H* + Hf(NEtMe)₄ → O–Hf(NEtMe)₃* + HNEtMe, with further changes of bonds), at about 10^4 s⁻¹. On SiO₂ DFT didn't search for a barrier on the way to that path's start, so the rate may be too high. Its calculated uptake is within tenfold on the two by all 3 methods. It's over 1 s⁻¹ on both by all 3 methods."}}, "run_times": {"about": "Measured hours of all the calculations that this pair draws on, most of which other records share. A card is a GPU.", "programs": ["dft", "dft", "PET-MAD-S 1.6.0", "dft-python", "simple-dftd3 1.7"], "r²SCAN+rVV10": {"core_hours": 1821.59}, "rev-vdW-DF2": {"core_hours": 164.26}, "optB88-vdW": {"core_hours": 169.16}, "HSE06-D3(BJ)": {"core_hours": 20.7, "card_hours": 0.15}, "ωB97M-V": {"core_hours": 35.64, "card_hours": 0.3}, "searches, and other runs": {"core_hours": 710.6, "card_hours": 0.24}}}